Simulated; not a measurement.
{"formula": "La4CoIr", "space_group": "Cmmm", "property": "plasma frequency and Fermi velocity", "method": {"name": "r²SCAN", "program": "The DFT code and BoltzTraP2 26.3.1", "known_error": "In our tests on 28 metals, its plasma frequencies missed the measured ones by 13% in the median and were mostly too high, most of all in the magnets Fe and FeSn, at 1.7 and 2.6 times the measured."}, "notes": ["BoltzTraP2 interpolated the bands from 456 irreducible k-points. The sums over the Fermi surface are at 300 K, without spin–orbit coupling. The plasma frequency is Drude's, unscreened. All electrons are taken to have one mean free path λ, which isn't calculated. Correlations that make electrons heavier are left out.", "The remaining notes are on the crystal's structure and ground state.", "r²SCAN puts the magnetic metals Cr, Fe and Co too low in energy beside many of their compounds, so one that has been made can seem unstable, most of all where that element is among its competing phases."], "values": {"plasma_frequency_eV": 2.78, "rms_fermi_velocity_1e5_m_per_s": 3.54, "resistivity_times_mean_free_path_1e-16_ohm_m2": 23.7, "lowest_plasma_frequency_eV": 2.5, "highest_plasma_frequency_eV": 2.93, "resistivity_times_mean_free_path_along_best_axis_1e-16_ohm_m2": 21.0, "resistivity_times_mean_free_path_along_worst_axis_1e-16_ohm_m2": 29.2}, "structure": {"cell": {"a": 9.4, "b": 9.773, "c": 4.206}, "sites": [["La", "4g", 0.316, 0, 0], ["La", "4j", 0, 0.1947, 0.5], ["Co", "2c", 0.5, 0, 0.5], ["Ir", "2a", 0, 0, 0]], "relaxed_in": "r²SCAN", "starting_structure": "a calculated one from the Alexandria database"}, "ground_state": {"method": "r²SCAN", "program": "dft", "energy_above_hull_meV_per_atom": 60, "magnetic_order": "none"}, "notes_on_the_results": {"notes": ["The plasma frequency is 2.93 eV along c, 2.87 along a and 2.50 along b, with a root mean square of 2.78. On their own k-mesh, these sums have 0.76 states per eV and atom at the Fermi level.", "The resistivity times λ is 21.0 × 10⁻¹⁶ Ω m² along c, 22.5 along a and 29.2 along b, with a harmonic mean of 23.7."]}, "run_times": {"this_property": ["r²SCAN single point with band energies (6 atoms, 252 k-points, bands at 76 k-points): 20 s on 4 vCPUs (AMD EPYC).", "r²SCAN single point with band energies, 4 runs (6 atoms, 252 k-points): from 10 s (bands at 186 k-points) to 17 s (bands at 456 k-points) on 16 vCPUs (AMD EPYC), summing to 60 s.", "BoltzTraP2, band interpolation and Boltzmann transport, 3 runs (6 atoms): from 3 s (7 bands, 76 irreducible k-points) to 4 s (7 bands, 456 irreducible k-points) on 4 vCPUs (AMD EPYC), summing to 10 s.", "Together these used 18 vCPU-minutes."]}}